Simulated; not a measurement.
{"formula": "RbTl3(SeO4)2", "space_group": "P-3m1", "property": "band gap", "method": {"name": "HSE06, without phonons or spin–orbit coupling, but for the values that name the coupling", "program": "dft", "known_error": "In our tests on crystals other than halides to which it gave 4 to 6 eV, HSE06 missed 14 measured band gaps by 0.4 eV on average, nearly always too narrow, and 28 edges of absorption by as much, either way."}, "notes": ["The change that spin–orbit coupling makes to the gap is from HSE06 made self-consistent with it."], "structure": {"cell": {"a": 6.117, "c": 8.295}, "sites": [["Rb", "1a", 0, 0, 0], ["Tl", "1b", 0, 0, 0.5], ["Tl", "2d", "1/3", "2/3", 0.199], ["Se", "2d", "1/3", "2/3", 0.6929], ["O", "2d", "1/3", "2/3", 0.4948], ["O", "6i", 0.1869, 0.8131, 0.7616]], "relaxed_in": "r²SCAN", "starting_structure": "a calculated one from the Alexandria database"}, "values": {"band_gap_eV": 4.51, "gap_type": "indirect, but nearly direct", "valence_top_at": "H", "conduction_bottom_at": "L", "least_direct_gap_eV": 4.54, "least_direct_gap_at": "L", "band_gap_with_spin_orbit_eV": 4.36, "least_direct_gap_with_spin_orbit_eV": 4.38}, "ground_state": {"method": "r²SCAN", "program": "dft", "energy_above_hull_meV_per_atom": 10, "band_gap_eV": 3.74, "band_gap_with_spin_orbit_eV": 3.58, "magnetic_order": "none"}, "run_times": {"this_property": ["HSE06 single point with band energies, 2 runs (14 atoms, 18 k-points): 22 s (bands at 1 k-point) and 41 s (bands at 2 k-points) on 16 vCPUs (Intel Xeon).", "HSE06+SOC single point with band energies (14 atoms, 18 k-points, bands at 1 k-point): 1.8 min on 16 vCPUs (Intel Xeon).", "Together these used 46 vCPU-minutes."]}}